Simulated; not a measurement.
{"formula": "ScMgAg2", "space_group": "Fm-3m", "property": "plasma frequency and Fermi velocity", "method": {"name": "r²SCAN", "program": "The DFT code and BoltzTraP2 26.3.1", "known_error": "In our tests on 28 metals, its plasma frequencies missed the measured ones by 13% in the median and were mostly too high, most of all in the magnets Fe and FeSn, at 1.7 and 2.6 times the measured."}, "notes": ["BoltzTraP2 interpolated the bands from 220 irreducible k-points. The sums over the Fermi surface are at 300 K, without spin–orbit coupling. The plasma frequency is Drude's, unscreened. All electrons are taken to have one mean free path λ, which isn't calculated. Correlations that make electrons heavier are left out."], "structure": {"cell": {"a": 6.711}, "sites": [["Sc", "4a", 0, 0, 0], ["Mg", "4b", 0.5, 0.5, 0.5], ["Ag", "8c", 0.25, 0.25, 0.25]], "relaxed_in": "r²SCAN", "starting_structure": "a calculated one from the Open Quantum Materials Database"}, "values": {"plasma_frequency_eV": 5.58, "rms_fermi_velocity_1e5_m_per_s": 6.14, "resistivity_times_mean_free_path_1e-16_ohm_m2": 10.2}, "ground_state": {"method": "r²SCAN", "program": "dft", "energy_above_hull_meV_per_atom": 0, "magnetic_order": "none"}, "notes_on_the_results": {"notes": ["On their own k-mesh, these sums have 0.60 states per eV and atom at the Fermi level."]}, "run_times": {"this_property": ["r²SCAN single point with band energies, 5 runs (4 atoms, 9×9×9 k-mesh): from 6 s (bands at 45 k-points) to 13 s (bands at 320 k-points) on 4 vCPUs (AMD EPYC), summing to 46 s.", "BoltzTraP2, band interpolation and Boltzmann transport, 3 runs (4 atoms, 4 bands): from 9 s (220 irreducible k-points) to 12 s (45 irreducible k-points) on 4 vCPUs (Intel Xeon), summing to 31 s.", "Together these used 5.1 vCPU-minutes."]}}